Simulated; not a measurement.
{"formula": "YAg7F12", "space_group": "P-1", "property": "relaxed structure and formation energy", "method": {"name": "r²SCAN", "program": "dft", "known_error": "On oxides and halides in our tests, it missed measured formation enthalpies by 0.07 eV per atom and volumes by 1% on average. Its competing phases and elements may have used any of our builds. Put on one zero, their energies agreed within 0.13 meV per atom in nine of ten, but about one magnetic run in fifty ended in another state."}, "notes": ["The hull is built from a list of measured and predicted phases of these elements, in the same method. Most of those were relaxed by a learned potential and then loosely by DFT, which in a few left the potential's cell as it was.", "In our tests the cohesive energies of 22 transition metals missed by 0.4 eV per atom on average, and a compound carries its elements' errors in proportion.", "A label such as Ag1 counts that element's sites, in the structure's order.", "The formation energy is relative to fcc Ag, hcp Y (ferromagnetic in r²SCAN, unlike the real metal; the moments lower that metal by about 40 meV per Y atom) and F₂ molecules.", "Our list of phases has no other structure of this formula, so none was compared.", "Its gap is called direct or indirect in the zone of the magnetic cell, which is twice as large as the crystal's primitive cell and folds its bands.", "r²SCAN can choose the wrong magnetic order, or give one to a crystal that really has none."], "caution": "Some of these results are doubtful; see the notes after them.", "values": {"formation_energy_eV_per_atom": -1.812, "energy_above_hull_meV_per_atom": 72, "cohesive_energy_eV_per_atom": 3.55, "band_gap_eV": 0.55, "gap_is_direct": false, "least_direct_gap_eV": 0.58, "density_g_per_cm3": 5.77, "volume_Å3_per_atom": 15.42, "magnetic_order": "antiferromagnetic", "kind_of_order_is_decided_in_this_method": true, "net_moment_μB_per_formula_unit": 0.0, "dimensions_of_bonding": 3, "is_polar": false, "nearest_neighbours_Å": {"Ag–F": 2.08, "Y–F": 2.16}, "neighbours": {"Ag1": "6 F (2 at 2.26, 2 at 2.56 and 2 at 2.73 Å, the nearest two 180° apart) and 2 Ag at 3.01 Å [2 more F at 3.08 Å]", "Ag2": "6 F at 2.27 to 2.84 Å and 2 Ag at 2.95 and 3.11 Å [1 more F at 3.20 Å]", "Ag3": "5 F (1 at 2.08, 3 at 2.13 and 1 at 2.54 Å) and 1 Ag at 2.95 Å [AgF₅ square pyramid]", "Ag4": "5 F at 2.23 to 2.57 Å and 1 Ag at 3.01 Å [1 more F at 2.93 Å]", "Y": "6 F (4 at 2.16 and 2 at 2.20 Å) [YF₆ octahedron, angles 84 to 96°]", "F1 and F5": "1 Y at 2.16 to 2.20 Å and 2 Ag (1 at 2.13 to 2.27 and 1 at 2.49 to 2.56 Å)", "F2": "1 Y at 2.16 Å and 3 Ag (1 at 2.29, 1 at 2.53 and 1 at 2.73 Å)", "F3": "4 Ag (2 at 2.13 to 2.26 and 2 at 2.54 to 2.55 Å, the nearest two 136° apart)", "F4": "5 Ag at 2.13 to 2.84 Å", "F6": "3 Ag (1 at 2.08, 1 at 2.23 and 1 at 2.51 Å, the nearest two 112° apart)"}, "shortest_distances_of_other_pairs_Å": {"Ag–Y": 3.75}, "lowest_mixture_of_other_formulas": [{"formula": "Ag3F4", "space_group": "I-42d", "share_of_atoms": 0.7, "formation_energy_eV_per_atom": -1.241, "structure_is_by_analogy": true}, {"formula": "YAgF4", "space_group": "Pnma", "share_of_atoms": 0.3, "formation_energy_eV_per_atom": -3.386, "structure_is_by_analogy": true}], "energy_above_that_mixture_meV_per_atom": 72}, "structure": {"cell": {"a": 6.486, "b": 7.057, "c": 7.5, "alpha": 89.52, "beta": 79.52, "gamma": 66.35}, "sites": [["Ag", "1a", 0, 0, 0], ["Ag", "2i", 0.0371, 0.4974, 0.199], ["Ag", "2i", 0.448, 0.4188, 0.7974], ["Ag", "2i", 0.4655, 0.9196, 0.7763], ["Y", "1b", 0, 0, 0.5], ["F", "2i", 0.0102, 0.795, 0.7166], ["F", "2i", 0.0999, 0.1674, 0.6837], ["F", "2i", 0.2614, 0.6709, 0.9963], ["F", "2i", 0.3231, 0.2262, 0.9622], ["F", "2i", 0.3692, 0.8491, 0.3868], ["F", "2i", 0.3855, 0.4087, 0.3388]], "relaxed_in": "r²SCAN", "before_relaxation": {"source": "a calculated one from the Alexandria database", "space_group": "R-3", "cell": {"a": 13.014, "c": 6.749}, "sites": [["Ag", "3a", 0, 0, 0], ["Ag", "18f", 0.0074, 0.4338, 0.8109], ["Y", "3b", 0, 0, 0.5], ["F", "18f", 0.0134, 0.8747, 0.7031], ["F", "18f", 0.0384, 0.6145, 0.7917]]}}, "notes_on_the_results": {"notes": ["A learned potential took the first steps in at least one of the crystal's relaxations, and DFT finished the one that gave this structure. No distortion of lower symmetry was looked for, except any that an order of spins or orbitals brings, so the crystal may be unstable against one.", "The crystal's relaxation began in space group R-3 with 20 atoms in the primitive cell, and didn't keep that symmetry.", "Through its 5 to 6 F, each Ag shares edges with 2 to 6 Ag and 0 to 2 Y, and corners with 4 to 8 Ag (Ag–F–Ag 70 to 156°) and 0 to 2 Y. Through its 6 F, Y shares edges with 2 Ag, and corners with 10 Ag.", "Without a U, the gap in r²SCAN of a compound with moments on an open d shell can be several times too narrow."]}, "run_times": {"relaxation_and_ground_state": ["The learned potential PET-MAD, first guess at the structure, which DFT may not use (20 atoms): 27 s on 4 vCPUs (AMD EPYC).", "r²SCAN single point, 3 runs (20 atoms): from 14 s (112 k-points, light settings) to 17 s (32 k-points, spin-polarised) on 4 vCPUs (AMD EPYC), summing to 47 s.", "r²SCAN single point, 39 runs (spin-polarised): from 6 s (20 atoms, 128 k-points, light settings) to 2.4 min (40 atoms, 160 k-points) on 16 vCPUs, summing to 23 min.", "r²SCAN relaxation, 8 runs (spin-polarised): from 16 s (20 atoms, 54 k-points, 7 steps) to 9.3 min (40 atoms, 72 k-points, 40 steps) on 16 vCPUs (AMD EPYC), summing to 24 min.", "r²SCAN relaxation, unconverged (40 atoms, 72 k-points, spin-polarised, 43 steps): 9.8 min on 16 vCPUs (AMD EPYC).", "r²SCAN single point, 20 runs (spin-polarised): from 50 s (20 atoms, 4×4×4 k-mesh, light settings) to 7.4 min (40 atoms, 32 k-points, light settings) on 4 vCPUs (Intel Xeon), summing to 59 min.", "r²SCAN single point, 5 runs (40 atoms, spin-polarised): from 86 s (90 k-points) to 3.8 min (96 k-points) on 16 vCPUs (Intel Xeon), summing to 13 min.", "r²SCAN relaxation, 4 runs (spin-polarised): from 48 s (40 atoms, 36 k-points, 2 steps) to 2.7 min (40 atoms, 36 k-points, 7 steps) on 16 vCPUs (Intel Xeon), summing to 8.1 min.", "r²SCAN single point with band energies, 2 runs (40 atoms, 90 k-points, spin-polarised): 4.1 min (bands at 155 k-points) and 5.0 min (bands at 82 k-points) on 16 vCPUs (Intel Xeon).", "Together these used 27 vCPU-hours."]}}